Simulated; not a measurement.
{"reaction": "[Y(H₂O)₈]³⁺ + Br⁻ ⇌ [YBr(H₂O)₇]²⁺ + H₂O", "what": "Binding of Br⁻, to give Y(III) with 1 × bromide, at a net charge of +2", "ligand": {"name": "bromide", "as_a_neutral_molecule": "HBr", "SMILES_without_its_movable_protons,_and_with_its_donors_numbered": "[Br-:1]"}, "about": "An equilibrium in water at 25 °C and infinite dilution, of the sort that decides what wet etches, cleans and polishes dissolve and keep in solution. A complex here has one central atom, and is given in its lowest form found, with whatever number of bound waters that has. Ions and ligands are crossed to fill series, so many of these species would really precipitate, polymerise or react further, or form too slowly to be seen, and none of that is considered.", "series": ["Binding of Br⁻, to give M(III) with 1 × bromide, at a net charge of +2", "Binding of L, with a charge of −1, to give Y(III) with 1 × L, at a net charge of +2", "Binding of Br⁻, to give Y(III) with n × bromide, at a net charge of +3 − n"], "method": {"solvent": "There are two models of the water, both inside a continuum. The fuller one gives each solute 12 explicit outer waters, beyond any that are bound to its centre. The other has no outer waters. The continuum has no hydrogen bonds, and hydrates small or highly charged ions too weakly, so without outer waters a reaction that neutralises charge is often too favourable by many powers of ten.", "structures": "The learned potential OrbMol-v2, with a cheap continuum and corrections from DFT, searched the number of bound waters, the donors, the protons' places, the shape and the conformation. The lowest forms were then relaxed in B3LYP-D4 by PySCF, in C-PCM water with SMD's radii, with def2-SVP on H to F, def2-TZVP on heavier atoms (less the main groups' f functions), and diffuse functions on N, chalcogens and halogens. They were ranked by their free energy in ωB97M-V, the main method, less 8 kJ/mol for each bound water, which is our estimate of its gain from outer waters. The lowest was given outer waters, as were any close second and any likely form with one or two more bound waters, which may last only among outer ones. The lowest of those was then taken, by that method and the potential's vibrations, or by DFT's own where those were in doubt. It's used in every method. The model with no outer waters uses the form from which that cluster was begun, which needn't be its own lowest. Except under its clusters, a species is described below as it is with no outer waters.", "outer_waters": "The learned potential searched about 250 arrangements of the outer waters on that form, and B3LYP-D4 relaxed the whole of the likeliest cluster in which the solute keeps its protons and ligands. Its vibrations are from one-sided differences of DFT's forces, less the potential's estimate of their anharmonic error. A solute X has the chemical potential of X(H₂O)₁₂, less that of (H₂O)₁₂ at a twelfth of the liquid's concentration. One minimum so stands for the liquid's many arrangements. Bound waters may come off as it relaxes, which leaves more than 12 outer ones, and those further ones are subtracted at water's own chemical potential. The solute's conformation isn't searched again among the waters, so it may keep an inner hydrogen bond that they would really open. A free ligand, or an ion with only water's ligands, usually has the mean of two or three independent searches. Any CCSD(T) value with outer waters is ωB97M-V's, plus what CCSD(T) changes in the reaction without them, in which each proton is for this counted as H₃O⁺ less H₂O. There is none if a species has another form among the waters.", "free_energies": "All methods share the terms for nuclear motion: a rigid rotor with B3LYP-D4's unscaled harmonic vibrations, from differences of its forces, with Grimme's free-rotor entropy for modes under about 100 cm⁻¹. Small imaginary wavenumbers, which waters' nearly free turns often give, count as real. The terms include the spin's multiplicity and the symmetry number, which for a complex and its clusters is that of its donors on the nearest ideal polyhedron, halved if it's chiral and its ligand isn't. A linear complex has the whole molecule's, if that is larger. Other forms, conformers and orbital degeneracy aren't counted. Solutes are at 1 mol/L, and water is the pure liquid.", "energies": "Final energies are single points by PySCF, in the def2-TZVPD basis with density fitting, in SMD's continuum of water at 25 °C, with SMD18's radii for Br and I and at least 2 Å for each metal. Elements past Kr have def2's scalar-relativistic core potentials, and there is no other relativity, no spin–orbit coupling and no counterpoise correction. The second continuum is C-PCM, with 1.2 times the van der Waals radii (1.32 Å for H, and at least 2.4 Å for metals) and no surface tensions. The values in a vacuum are on the same structures. There most ions with two or more negative charges don't bind their last electrons, which only the basis holds in. CCSD(T) is a composite estimate of its basis limit in a vacuum, with ωB97M-V's solvation energy added: Hartree–Fock in quadruple zeta, MP2's correlation extrapolated from triple and quadruple zeta (both by PySCF), and Psi4's DLPNO-CCSD(T) less its local MP2 in triple zeta, with its normal cut-offs, but for a tight one on pairs and looser ones on triples. The bases are jun-cc-pV(n+d)Z for H, B to F and Al to Cl, cc-pwCVnZ for the d block, and aug-cc-pwCVnZ less its highest diffuse shell for the heavier p block, with core potentials from Cu on. The d block's outer cores and the heavier p block's d shells are correlated, and other cores are frozen. On 14 small reactions of ours, the local approximation was 0.014 eV (0.6% of their mean size) from canonical CCSD(T) on average, and at most 0.04 eV (3%), and bound every complex a little too weakly.", "water": "With outer waters, a water molecule's chemical potential is the step from (H₂O)₁₂ to (H₂O)₁₃, by the means of about 16 searches of each. Without them, it's that of one molecule in the continuum, at 55.34 mol/L.", "properties": "Charges, spins and Wiberg's bond orders are of ωB97M-V's orbitals in SMD, in intrinsic atomic orbitals that are built on the free atoms' Hartree–Fock orbitals. The frontier levels are that calculation's too, where the lowest empty one is often a diffuse state, and the dipole is about the centre of mass.", "tests": "Of 464 species that were searched again with twice the starts, 13 came out over 14 kJ/mol lower with outer waters, which is 2.5 powers of ten in a constant, and 13 as much higher. The largest fall was 25 kJ/mol. Of 925 searches of outer waters on ions that had several, 1 ended over 25 kJ/mol above their middle one, or the lower of two. Such a stray is left out, but wouldn't be noticed in a complex with a ligand, which nearly always has only one. In 189 reactions with no outer waters, ωB97M-V/def2-QZVPPD was 2.9 kJ/mol from the main method on average (4.2% of their free energies' mean size). In 189 reactions with no outer waters, ωB97M-V by Psi4 was 0.9 kJ/mol from the main method on average (1.3% of their free energies' mean size).", "runs": "The runs below include those on rival forms, whose warnings needn't apply to the forms that are used."}, "results": [{"model": "with 12 outer waters", "equation": "[Y(H₂O)₈]³⁺ + Br⁻ ⇌ [YBr(H₂O)₇]²⁺ + H₂O", "known_error": "Against 553 binding constants that were measured, or follow from measured constants, ωB97M-V's values with 12 outer waters were 2.5 powers of ten off on average (50% of their mean size), with a mean error of +1.8. The other methods' average misses were: PBE0-D3(BJ) 3.3, r²SCAN-D4 2.9, CCSD(T) 2.5 (on 131). Between like-charged cases that differ only in the ion or the ligand, the 2741 changes were off by 67% of their measured mean size, and 92% of the 1754 of a power of ten or more had the right sign. Within one oxidation state, the 2708 changes were off by 67% of their measured mean size, and 92% of the 1736 of a power of ten or more had the right sign. The check of ωB97M-V, whose marks were 2 powers of ten, 50% and 85%, was missed. For the 270 with a ligand that we class, like this one, as binding by one donor, the mean error was +0.3, with a standard deviation of 1.9. For the 51 with this case's charges, the mean error was +0.3, with a standard deviation of 2.1. For the 5 with this ion, the mean error was +0.7, with a standard deviation of 1.1. For the 9 with this ligand, the mean error was −0.7, with a standard deviation of 1.3.", "scatter": "Independent searches of one solute's outer waters scatter by about 6 kJ/mol, which here is a standard deviation of about 1.4 in the value.", "log₁₀ K of binding": {"ωB97M-V": -2.2, "PBE0-D3(BJ)": -1.9, "r²SCAN-D4": -2.8, "CCSD(T)": -1.1}, "agreement": "The 4 methods agree in sign, and span 1.7, or 77% of ωB97M-V's value. They share the structures and the model of the water, whose errors aren't in that spread."}, {"model": "with no outer waters", "equation": "[Y(H₂O)₈]³⁺ + Br⁻ ⇌ [YBr(H₂O)₇]²⁺ + H₂O", "known_error": "Against 553 binding constants that were measured, or follow from measured constants, ωB97M-V's values with no outer waters were 9.3 powers of ten off on average (185% of their mean size), with a mean error of +9.3. The other methods' average misses were: PBE0-D3(BJ) 10.0, r²SCAN-D4 10.1, LC-ωPBE-D3(BJ) 10.4, CCSD(T) 9.1 (on 188). Between like-charged cases that differ only in the ion or the ligand, the 2741 changes were off by 121% of their measured mean size, and 93% of the 1754 of a power of ten or more had the right sign. Within one oxidation state, the 2708 changes were off by 120% of their measured mean size, and 93% of the 1736 of a power of ten or more had the right sign. The check of ωB97M-V, whose marks were 2 powers of ten, 50% and 85%, was missed. For the 270 with a ligand that we class, like this one, as binding by one donor, the mean error was +6.9, with a standard deviation of 5.1. For the 51 with this case's charges, the mean error was +10.5, with a standard deviation of 5.4. For the 5 with this ion, the mean error was +8.9, with a standard deviation of 4.3. For the 9 with this ligand, the mean error was +8.0, with a standard deviation of 1.6.", "log₁₀ K of binding": {"ωB97M-V": 2.3, "PBE0-D3(BJ)": 2.9, "r²SCAN-D4": 2.6, "LC-ωPBE-D3(BJ)": 3.0, "CCSD(T)": 3.4}, "agreement": "The 5 methods agree in sign, and span 1.1, or 48% of ωB97M-V's value. They share the structures and the model of the water, whose errors aren't in that spread.", "in_another_continuum": {"ωB97M-V in C-PCM": 3.4}}], "free_energy's_parts_kJ_per_mol": {"ωB97M-V energy in a vacuum": -1122.8, "ωB97M-V SMD solvation": 1109.9, "B3LYP-D4 nuclear motion, with spin and symmetry": -0.5, "total with no outer waters": -13.4, "ωB97M-V change to the model with outer waters": 25.8, "total with 12 outer waters": 12.5}, "species": [{"species": "[Y(H₂O)₈]³⁺", "spin": "singlet", "coordination_number": 8, "shape": "square antiprismatic", "bonds_to_the_centre": [{"donor": "H₂O", "B3LYP-D4_lengths_Å": [2.389, 2.391, 2.397, 2.399, 2.399, 2.401, 2.405, 2.406], "ωB97M-V_bond_orders": [0.32, 0.32, 0.32, 0.32, 0.32, 0.32, 0.31, 0.31]}], "ωB97M-V_charges_e": {"Y": 1.52, "H₂O, on average": 0.18}, "most_positive_proton": {"on": "O", "ωB97M-V_charge_e": 0.436, "B3LYP-D4_bond_length_Å": 0.971}, "ωB97M-V_levels_eV": {"highest filled": -12.444, "lowest empty": 0.208}, "ωB97M-V_dipole_D": 4.04, "ωB97M-V_SMD_solvation_energy_kJ_per_mol": -1834.4, "CCSD_T1_diagnostic": 0.0097, "B3LYP-D4_zero_point_energy_kJ_per_mol": 503.0, "symmetry_number": 8, "searched": {"relaxations by the learned potential": 264, "constitutions ranked by DFT": 12, "forms that DFT began to relax": 6}, "other_forms": [{"form": "[Y(H₂O)₉]³⁺", "spin": "singlet", "shape": "tricapped trigonal prismatic", "donors": {"H₂O": 9}, "free_energy_above_it_with_no_outer_waters_kJ_per_mol": {"ωB97M-V": 13.3, "PBE0-D3(BJ)": 19.5, "r²SCAN-D4": 11.7, "LC-ωPBE-D3(BJ)": 20.9}}], "forms_compared_with_outer_waters": {"about": "Each is from its own search, and as DFT left it. Their free energies are by ωB97M-V and the learned potential's vibrations, and are unsure by about 10 kJ/mol. ", "forms": [{"form": "[Y(H₂O)₈]³⁺", "spin": "singlet", "shape": "square antiprismatic", "donors": {"H₂O": 8}, "free_energy_kJ_per_mol": 0}, {"form": "[Y(H₂O)₉]³⁺", "spin": "singlet", "shape": "tricapped trigonal prismatic", "donors": {"H₂O": 9}, "free_energy_kJ_per_mol": 8}]}, "its_clusters_with_outer_waters": [{"hydrogen_bonds_given_to_the_outer_waters": 13, "hydrogen_bonds_taken_from_them": 3, "ωB97M-V_charge_on_them_e": 0.74, "B3LYP-D4_bonds_to_the_centre_Å": {"H₂O": [2.378, 2.38, 2.394, 2.396, 2.405, 2.412, 2.413, 2.464]}, "ωB97M-V_chemical_potential_less_that_with_no_outer_waters_kJ_per_mol": -17.4}, {"hydrogen_bonds_given_to_the_outer_waters": 15, "hydrogen_bonds_taken_from_them": 4, "ωB97M-V_charge_on_them_e": 0.79, "B3LYP-D4_bonds_to_the_centre_Å": {"H₂O": [2.383, 2.395, 2.408, 2.412, 2.413, 2.431, 2.438, 2.44]}, "ωB97M-V_chemical_potential_less_that_with_no_outer_waters_kJ_per_mol": -18.0}]}, {"species": "Br⁻", "spin": "singlet", "ωB97M-V_most_negative_donor's_charge_e": -1.0, "ωB97M-V_levels_eV": {"highest filled": -8.432, "lowest empty": 1.622}, "ωB97M-V_dipole_D": 0.0, "ωB97M-V_SMD_solvation_energy_kJ_per_mol": -253.0, "CCSD_T1_diagnostic": 0.0053, "B3LYP-D4_zero_point_energy_kJ_per_mol": 0.0, "symmetry_number": 1, "its_clusters_with_outer_waters": [{"hydrogen_bonds_given_to_the_outer_waters": 0, "hydrogen_bonds_taken_from_them": 4, "ωB97M-V_charge_on_them_e": -0.25, "ωB97M-V_chemical_potential_less_that_with_no_outer_waters_kJ_per_mol": -22.8}, {"hydrogen_bonds_given_to_the_outer_waters": 0, "hydrogen_bonds_taken_from_them": 5, "ωB97M-V_charge_on_them_e": -0.27, "ωB97M-V_chemical_potential_less_that_with_no_outer_waters_kJ_per_mol": -19.4}, {"hydrogen_bonds_given_to_the_outer_waters": 0, "hydrogen_bonds_taken_from_them": 4, "ωB97M-V_charge_on_them_e": -0.24, "ωB97M-V_chemical_potential_less_that_with_no_outer_waters_kJ_per_mol": -23.0}]}, {"species": "[YBr(H₂O)₇]²⁺", "spin": "singlet", "coordination_number": 8, "shape": "square antiprismatic", "bonds_to_the_centre": [{"donor": "Br", "B3LYP-D4_lengths_Å": [2.918], "ωB97M-V_bond_orders": [0.57]}, {"donor": "H₂O", "B3LYP-D4_lengths_Å": [2.388, 2.398, 2.403, 2.404, 2.405, 2.418, 2.431], "ωB97M-V_bond_orders": [0.32, 0.32, 0.32, 0.32, 0.31, 0.3, 0.3]}], "ωB97M-V_charges_e": {"Y": 1.38, "Br": -0.61, "H₂O, on average": 0.18}, "most_positive_proton": {"on": "O", "ωB97M-V_charge_e": 0.437, "B3LYP-D4_bond_length_Å": 0.971}, "ωB97M-V_levels_eV": {"highest filled": -9.593, "lowest empty": 0.265}, "ωB97M-V_dipole_D": 17.29, "ωB97M-V_SMD_solvation_energy_kJ_per_mol": -946.7, "CCSD_T1_diagnostic": 0.0094, "B3LYP-D4_zero_point_energy_kJ_per_mol": 444.6, "symmetry_number": 1, "searched": {"relaxations by the learned potential": 132, "constitutions ranked by DFT": 6, "forms that DFT began to relax": 6}, "other_forms": [{"form": "[YBr(H₂O)₆]²⁺", "spin": "singlet", "shape": "capped octahedral", "donors": {"Br": 1, "H₂O": 6}, "free_energy_above_it_with_no_outer_waters_kJ_per_mol": {"ωB97M-V": 12.2, "PBE0-D3(BJ)": 7.3, "r²SCAN-D4": 13.5, "LC-ωPBE-D3(BJ)": 6.8}}], "B3LYP-D4_harmonic_wavenumbers_cm⁻¹": "26i 27 52 72 98 105 108 114 120 128 132 140 144 148 157 158 171 171 176 184 189 244 246 256 276 283 287 297 308 316 322 340 346 357 377 480 483 489 494 503 512 521 1561 1565 1566 1570 1572 1574 1575 3736 3738 3745 3748 3752 3753 3754 3814 3815 3825 3825 3829 3830 3831", "B3LYP-D4_atoms_Å": "Y 0.000 0.000 0.000; Br -0.569 -0.730 -2.767; O -0.488 1.701 1.647; O -2.382 0.274 0.030; O -0.149 2.077 -1.200; O 2.093 1.069 0.514; O -0.947 -2.232 0.165; O 1.830 -1.433 -0.613; O 0.443 -0.897 2.169; H -0.953 1.417 2.451; H -0.962 2.490 1.337; H -2.923 -0.196 -0.625; H -2.724 1.182 0.054; H 0.536 2.747 -1.039; H -0.226 1.996 -2.166; H 2.804 1.015 -0.145; H 2.059 1.998 0.794; H -1.657 -2.346 0.819; H -1.301 -2.587 -0.667; H 2.355 -1.812 0.110; H 1.676 -2.156 -1.242; H 0.687 -1.833 2.241; H 1.053 -0.415 2.750", "its_clusters_with_outer_waters": [{"hydrogen_bonds_given_to_the_outer_waters": 14, "hydrogen_bonds_taken_from_them": 5, "ωB97M-V_charge_on_them_e": 0.69, "B3LYP-D4_bonds_to_the_centre_Å": {"Br": [3.137], "H₂O": [2.347, 2.366, 2.37, 2.381, 2.421, 2.453, 2.471]}, "ωB97M-V_chemical_potential_less_that_with_no_outer_waters_kJ_per_mol": -22.6}], "the_first_cluster's_B3LYP-D4_atoms_Å": "Y 0.000 0.000 0.000; Br -1.131 -0.895 -2.786; O -0.314 1.560 1.867; O -2.380 0.185 0.401; O -0.349 1.953 -1.254; O 1.983 1.288 0.088; O -0.901 -2.273 0.361; O 1.722 -1.290 -1.018; O 1.073 -0.971 1.877; H -0.861 1.066 2.530; H -0.847 2.372 1.665; H -2.949 -0.528 0.036; H -2.837 1.037 0.185; H -0.035 2.835 -0.927; H -1.138 2.116 -1.815; H 2.791 1.206 -0.476; H 2.236 1.765 0.906; H -1.809 -2.416 0.011; H -0.337 -2.956 -0.075; H 2.573 -1.307 -0.517; H 1.482 -2.233 -1.161; H 0.558 -1.483 2.535; H 1.918 -0.679 2.292; O 4.129 -1.216 0.338; H 4.686 -2.001 0.445; H 3.998 -0.842 1.240; O -3.411 -2.084 -0.749; H -4.233 -2.597 -0.785; H -3.124 -1.938 -1.672; O 0.793 -3.900 -1.057; H 1.327 -4.594 -0.640; H 0.425 -4.302 -1.860; O -3.590 2.507 -0.317; H -4.554 2.564 -0.233; H -3.395 2.444 -1.281; O -1.802 3.770 1.308; H -2.531 3.422 0.739; H -2.225 4.239 2.043; O -0.884 -2.437 3.119; H -1.018 -2.619 2.161; H -0.884 -3.294 3.570; O -2.639 2.035 -2.830; H -2.411 1.105 -3.052; H -2.662 2.516 -3.671; O 2.194 2.340 2.627; H 2.290 3.276 2.857; H 1.226 2.161 2.545; O 0.369 4.362 -0.236; H -0.417 4.356 0.358; H 0.222 5.100 -0.847; O -2.157 0.053 3.228; H -2.466 0.023 2.298; H -1.767 -0.837 3.365; O 3.482 -0.057 2.780; H 3.185 0.880 2.857; H 3.822 -0.311 3.650; O 4.304 0.976 -1.302; H 4.439 0.124 -0.828; H 4.177 0.732 -2.232"}], "run_times": ["a search by a learned potential (OrbMol-v2, with a cheap continuum), with single points by B3LYP-D4 in C-PCM water in PySCF, 2 runs (3 to 31 atoms): 18 to 387 s each on 8 vCPUs (AMD EPYC).", "relaxation of the likeliest forms by B3LYP-D4 in C-PCM water, in PySCF (28 atoms): 905 s on 8 vCPUs (AMD EPYC).", "a search by a learned potential (OrbMol-v2, with a cheap continuum), with single points and forces by B3LYP-D4 in C-PCM water in PySCF, 2 runs (29 to 31 atoms): 241 to 841 s each on 8 vCPUs (AMD EPYC, Intel Xeon).", "relaxation of the likeliest forms by B3LYP-D4 in C-PCM water, in PySCF (3 atoms): 17 s on 4 vCPUs (AMD EPYC).", "vibrations by B3LYP-D4 in C-PCM water, in PySCF (3 atoms): 5 s on 4 vCPUs (AMD EPYC).", "def2-TZVPD single points in PySCF, in four functionals in SMD water, and in ωB97M-V also in C-PCM and a vacuum, 8 runs (1 to 28 atoms): 11 to 1,297 s each on 4 vCPUs (AMD EPYC, Intel Xeon).", "vibrations by B3LYP-D4 in C-PCM water, in PySCF, 4 runs (20 to 28 atoms): 541 to 779 s each on 16 vCPUs (AMD EPYC, Intel Xeon).", "a search of outer waters by a learned potential (OrbMol-v2, with a cheap continuum), 9 runs (37 to 64 atoms): 426 to 1,175 s each on 32 vCPUs (AMD EPYC, Intel Xeon).", "relaxation with outer waters by B3LYP-D4 in C-PCM water, in PySCF, 8 runs (37 to 64 atoms): 309 to 1,586 s each on 16 vCPUs (AMD EPYC).", "def2-TZVPD single points in PySCF, in three functionals in SMD water, 5 runs (59 to 64 atoms): 962 to 1,363 s each on 32 vCPUs (AMD EPYC, Intel Xeon).", "vibrations with outer waters by B3LYP-D4 in C-PCM water, in PySCF, 12 runs (37 to 61 atoms): 790 to 4,453 s each on 32 vCPUs (AMD EPYC, Intel Xeon).", "single point by B3LYP-D4 in C-PCM water, in PySCF (1 atoms): 13 s on 4 vCPUs (AMD EPYC).", "def2-TZVPD single points in PySCF, in three functionals in SMD water, 3 runs (37 atoms): 606 to 923 s each on 8 vCPUs (AMD EPYC).", "relaxation of the likeliest forms by B3LYP-D4 in C-PCM water, in PySCF (29 atoms): 568 s on 16 vCPUs (Intel Xeon).", "a search for forms with more bound waters by a learned potential (OrbMol-v2, with a cheap continuum), with single points by B3LYP-D4 in C-PCM water in PySCF (26 atoms): 121 s on 8 vCPUs (AMD EPYC).", "relaxation with outer waters by B3LYP-D4 in C-PCM water, in PySCF (62 atoms): 806 s on 32 vCPUs (AMD EPYC)."]}